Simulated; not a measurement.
{"formula": "Sr2MnAmO6", "space_group": "Fm-3m", "property": "refractive index and optical absorption", "method": {"name": "r²SCAN+U by independent particles, moved to HSE06's gap, without excitons, local fields, phonons or spin–orbit coupling", "program": "dft", "known_error": "We have no test on magnets, and in our tests on 54 other crystals with direct gaps over 1.2 eV, it missed the refractive index measured below the gap by 3% on average."}, "notes": ["Spin–orbit coupling, which is left out, splits a partly filled f shell, and may change the gap and this spectrum markedly.", "HSE06 can hold up moments and open a false gap in a compound that is really a metal, as many with one d electron or a mixed valence are.", "The onsets share the error of HSE06's gap. We have no test on such magnets, and in our tests on four magnetic dioxides of actinides HSE06 missed the measured gap by 0.3 eV on average.", "The remaining notes are on the crystal's structure and ground state.", "Nearly all the compounds of Am from which the hull is built are copies of like elements' compounds, so a missing competing phase is likelier than usual.", "A partly filled 5f shell has several states in r²SCAN, and a calculation can end in one that is up to 0.1 eV per atom above the lowest, with another gap and another ranking of the magnetic orders. In our tests against measurement, r²SCAN bound trivalent americium too weakly, by about 0.8 eV for each Am atom, and tetravalent by 0.4. So it can make americium divalent where it really isn't.", "The ground state's moments on americium are the spins alone, without the orbital moments that spin–orbit coupling brings. In trivalent americium, the usual kind, the orbital moment cancels the spin, so americium may really have no moment.", "r²SCAN puts the filled 5f levels of americium too high and the empty ones too low, so the real gap may be much wider than r²SCAN's, as it was by 1.5 to 2 eV in our tests of three dioxides.", "r²SCAN+U can choose the wrong magnetic order, or give one to a crystal that really has none."], "caution": "Some of these results are doubtful; see the notes after them.", "values": {"refractive_index_at_long_wavelengths": 2.35, "electronic_permittivity": 5.51, "refractive_index_at_589_nm": 2.56, "abbe_number": null, "onset_of_direct_absorption_at_1_per_μm_eV": 2.85, "onset_above_band_gap_eV": 0.67, "onset_of_direct_absorption_at_10_per_μm_eV": 2.92, "direct_absorption_at_589_nm_per_μm": 0, "efficiency_of_an_ideal_solar_cell_0.5_μm_thick_by_direct_absorption_percent": 5.4}, "structure": {"cell": {"a": 8.115}, "sites": [["Sr", "8c", 0.25, 0.25, 0.25], ["Mn", "4a", 0, 0, 0], ["Am", "4b", 0.5, 0.5, 0.5], ["O", "24e", 0.2342, 0, 0]], "relaxed_in": "r²SCAN+U (U = 1.7 eV on Mn)", "starting_structure": "a guess, made by putting other elements into another crystal's structure, with its cell estimated from like compounds, by learned potentials and a fit to DFT's volumes"}, "ground_state": {"method": "r²SCAN+U", "program": "dft", "energy_above_hull_meV_per_atom": 64, "magnetic_order": "antiferromagnetic"}, "notes_on_the_results": {"notes": ["Every transition is moved up by 1.68 eV, which makes the least direct gap 2.32 eV, as in HSE06. The band gap in HSE06 is 2.18 eV, and without phonons nothing is absorbed between the two.", "The transition across r²SCAN+U's least direct gap is forbidden or nearly so: its Kane energy 2|p|²/m is under 0.01 eV. The first transition at that point whose mean Kane energy is 1 eV or more lies 0.68 eV higher.", "Direct absorption that is under 1 per μm, but can still matter in a thick piece, begins at the least direct gap of 2.32 eV.", "The polarisations' onsets lie close together: their spread, from where one reaches 1 per μm to where all do, is 0.01 eV.", "Up to 9 eV, the mean ε₂, smoothed by 0.1 eV, has peaks of 10 at 3.1 eV, 4.9 at 5.1 eV and 4.6 at 7.2 eV.", "The mean index rises by 0.2977 from 656 to 486 nm, for an Abbe number of 5.3, which doesn't count, since the crystal absorbs at or near those wavelengths.", "Sunlight (AM1.5G) offers 10.9 mA/cm² above the band gap of 2.18 eV, of which a film 500 nm thick on a mirror, with no reflection at its front, absorbs 3.2 by direct transitions. With only the radiative loss of a perfect absorber with that gap, a film's efficiency would be 5.4%. That is as uncertain as the absorption near the edge.", "The shift exceeds the gap that it corrects, so the strength of the absorption near the edge is uncertain. Where that absorption is strong, the index is uncertain too, even at long wavelengths. In a magnet one shift for all transitions is crude, and those within an ion's own shell, which colour many such crystals, are missing. Its magnetic order, with its orbitals, has less symmetry than the given structure, and so adds to any difference between polarisations. Domains, or warmth, would average that part out. With Am, spin–orbit coupling could lower the edge by anything from almost nothing to about 1.2 eV, and no value from this spectrum is corrected for that. If p, d or f levels of Am form a band edge, spin–orbit coupling mixes them, which can brighten a weak or forbidden transition, though not one that parity forbids. r²SCAN+U misplaces the f levels of Am, so the transitions from or to them are unreliable.", "The order of its spins splits polarisations that the given structure makes alike, so the spread of the onsets is unsure, and the birefringence may owe something to that order.", "The remaining notes are on the crystal's structure and ground state.", "Another structure of this formula, one built by analogy with a form of Sr₂CeMnO₆, in space group P2_1/c, lies 21 meV per atom below the crystal.", "In its magnetic order, a distortion strains the crystal by up to 1.0%, which is averaged out in the structure that is given."]}, "run_times": {"this_property": ["HSE06 single point with band energies, 2 runs (20 atoms, 32 k-points, bands at 2 k-points, spin-polarised): 2.2 to 2.5 min each on 16 vCPUs (Intel Xeon).", "PBEsol+U single point, 2 runs (20 atoms, 8 k-points, spin-polarised): 12 to 23 s each on 4 vCPUs (Intel Xeon).", "PBEsol+U search for the lowest filling of the orbitals (20 atoms, 8 k-points, spin-polarised, light settings): 87 s on 4 vCPUs (Intel Xeon).", "r²SCAN+U single point with independent-particle optics, 2 runs (20 atoms, 150 k-points, spin-polarised): 33 s (1 k-point for the optics, 80 empty bands) and 29 min (113 empty bands, k·p interpolation between the k-points) on 16 vCPUs (Intel Xeon).", "Together these used 9.3 vCPU-hours."]}}